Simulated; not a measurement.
{"formula": "ZrMnCuSi2", "space_group": "I-4m2", "property": "relaxed structure and formation energy", "method": {"name": "r²SCAN", "program": "dft", "known_error": "On magnetic metals in our tests, it missed measured formation enthalpies by 0.08 eV per atom and volumes by 2% on average. Its competing phases and elements may have used any of our builds. Put on one zero, their energies agreed within 0.13 meV per atom in nine of ten, but about one magnetic run in fifty ended in another state."}, "notes": ["A learned potential took the relaxation's first steps, and DFT finished it. No distortion of lower symmetry was looked for, except any that an order of spins or orbitals brings, so the crystal may be unstable against one.", "The hull is built from a list of measured and predicted phases of these elements, in the same method. Most of those were relaxed by a learned potential and then loosely by DFT, which in a few left the potential's cell as it was.", "In our tests the cohesive energies of 22 transition metals missed by 0.4 eV per atom on average, and a compound carries its elements' errors in proportion.", "The states at the Fermi level are averaged over about 0.1 eV.", "Our list of phases has no other structure of this formula, so none was compared.", "r²SCAN can give a metal moments that are too large, or that the real one lacks, and can choose the wrong order."], "caution": "Some of these results are doubtful; see the notes after them.", "structure": {"cell": {"a": 3.742, "c": 10.454}, "sites": [["Zr", "2a", 0, 0, 0], ["Mn", "2c", 0, 0.5, 0.25], ["Cu", "2d", 0, 0.5, 0.75], ["Si", "4e", 0, 0, 0.3898]], "relaxed_in": "r²SCAN", "before_relaxation": {"source": "a calculated one from the Open Quantum Materials Database", "space_group": "I-4m2", "cell": {"a": 3.752, "c": 10.315}, "sites": [["Zr", "2a", 0, 0, 0], ["Mn", "2c", 0, 0.5, 0.25], ["Cu", "2d", 0, 0.5, 0.75], ["Si", "4e", 0, 0, 0.3872]]}}, "values": {"formation_energy_eV_per_atom": -0.512, "energy_above_hull_meV_per_atom": 52, "cohesive_energy_eV_per_atom": 4.94, "band_gap_eV": 0.0, "states_at_fermi_level_per_eV_per_atom": 0.29, "unenhanced_sommerfeld_coefficient_mJ_per_K2_per_mol_of_atoms": 0.68, "density_g_per_cm3": 6.03, "volume_Å3_per_atom": 14.64, "magnetic_order": "antiferromagnetic", "kind_of_order_is_decided_in_this_method": true, "net_moment_μB_per_formula_unit": 0.0, "dimensions_of_bonding": 3, "is_polar": false, "nearest_neighbours_Å": {"Si–Si": 2.3, "Cu–Si": 2.37, "Mn–Si": 2.37, "Zr–Si": 2.89}, "neighbours": {"Zr": "8 Si at 2.89 Å, 4 Mn at 3.21 Å, 4 Cu at 3.21 Å and 4 Zr at 3.74 Å", "Mn": "4 Si at 2.37 Å, 4 Cu at 2.65 Å and 4 Zr at 3.21 Å [distorted cuboctahedron]", "Cu": "4 Si at 2.37 Å, 4 Mn at 2.65 Å and 4 Zr at 3.21 Å [distorted cuboctahedron]", "Si": "1 Si at 2.30 Å, 2 Mn at 2.37 Å, 2 Cu at 2.37 Å and 4 Zr at 2.89 Å"}, "shortest_distances_of_other_pairs_Å": {"Mn–Mn": 3.74, "Cu–Cu": 3.74}, "lowest_mixture_of_other_formulas": [{"formula": "Zr3Cu4Si4", "space_group": "Immm", "share_of_atoms": 0.55, "formation_energy_eV_per_atom": -0.621, "structure_is_from": "the Materials Project"}, {"formula": "Mn5Si3", "space_group": "P6_3/mcm", "share_of_atoms": 0.2, "formation_energy_eV_per_atom": -0.378, "structure_is_from": "the Materials Project"}, {"formula": "MnSi", "space_group": "P2_13", "share_of_atoms": 0.15, "formation_energy_eV_per_atom": -0.332, "structure_is_from": "the Materials Project"}, {"formula": "ZrSi", "space_group": "Cmcm", "share_of_atoms": 0.1, "formation_energy_eV_per_atom": -0.98, "structure_is_from": "the Materials Project"}], "energy_above_that_mixture_meV_per_atom": 52}, "notes_on_the_results": {"notes": ["The formation energy is relative to ω-Zr (lower in r²SCAN than its usual form), antiferromagnetic δ-Mn (lower in r²SCAN than its usual form), fcc Cu and diamond Si.", "In its magnetic order, a distortion strains the crystal by up to 0.6% and shifts atoms by up to 0.02 Å, which is averaged out in the structure that is given.", "It has no gap, as the valence and conduction bands overlap, by at least 0.51 eV."]}, "run_times": {"relaxation_and_ground_state": ["The learned potential PET-OMat, first guess at the structure, which DFT may not use (5 atoms): 9 s on 4 vCPUs (AMD EPYC).", "r²SCAN single point, 11 runs: from 9 s (5 atoms, 147 k-points, spin-polarised) to 38 s (10 atoms, 256 k-points, spin-polarised, light settings) on 4 vCPUs (Intel Xeon), summing to 4.4 min.", "r²SCAN single point, 5 runs (spin-polarised): from 15 s (10 atoms, 288 k-points, light settings) to 44 s (20 atoms, 144 k-points, light settings) on 16 vCPUs (Intel Xeon), summing to 2.2 min.", "r²SCAN relaxation (5 atoms, 512 k-points, spin-polarised, 5 steps): 29 s on 4 vCPUs (Intel Xeon).", "r²SCAN relaxation (10 atoms, 288 k-points, spin-polarised, 6 steps): 38 s on 16 vCPUs (Intel Xeon).", "r²SCAN single point with band energies, 3 runs (10 atoms, 588 k-points, spin-polarised): from 29 s (bands at 34 k-points) to 73 s (bands at 448 k-points) on 16 vCPUs (Intel Xeon), summing to 2.3 min.", "Together these used 1.7 vCPU-hours."]}}